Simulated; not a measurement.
{"formula": "Rb2KTlF6", "space_group": "C2/m", "property": "Bader charges", "method": {"name": "r²SCAN, with Bader's analysis of the density", "program": "our DFT code", "known_error": "In our tests on over 100 crystals, our DFT code's and VASP's mean charges of an element differed by 0.01 e in the median, and by about 0.3 e at most, in perchlorates, where our DFT code's match a calculation with all the electrons."}, "notes": ["A Bader charge is not an oxidation state: in a salt it's usually smaller, and in an alloy it also counts how the atoms share the space.", "Our own script averages the atoms' charges, and gives any maximum of the density on a bond between two like atoms of a non-metal or metalloid to those atoms.", "The values leave out spin–orbit coupling.", "The remaining notes are on the crystal's structure and ground state.", "The gap of a halide in r²SCAN is typically 25 to 35% too narrow, by our tests."], "structure": {"cell": {"a": 11.136, "b": 6.433, "c": 6.626, "beta": 124.48}, "sites": [["Rb", "4i", 0.2454, 0, 0.7342], ["K", "2a", 0, 0, 0], ["Tl", "2d", 0, 0.5, 0.5], ["F", "4i", 0.2751, 0, 0.1834], ["F", "8j", 0.054, 0.2641, 0.3294]], "relaxed_in": "r²SCAN", "starting_structure": "a calculated one from the Alexandria database"}, "values": {"mean_charges_e": {"Rb": 0.91, "K": 0.89, "Tl": 1.91, "F": -0.77}, "mean_basin_volumes_Å3": {"Rb": 27.6, "K": 18.7, "Tl": 14.9, "F": 17.7}}, "ground_state": {"method": "r²SCAN", "program": "our DFT code", "energy_above_hull_meV_per_atom": 0, "magnetic_order": "none"}, "run_times": {"this_property": ["Our DFT code, r²SCAN single point with Bader charges (10 atoms, 192 k-points): 27 s on 4 vCPUs (Intel Xeon)."]}}